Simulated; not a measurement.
{"formula": "Mg2Co5GaSi2", "space_group": "P4/mbm", "property": "a calculation that gave no result", "of": {"calculation": "magnetocrystalline anisotropy", "settings": {"functional": "r2SCAN", "self-consistent": false}}, "method": {"name": "magnetocrystalline anisotropy, for the crystal as relaxed in r²SCAN", "program": "dft"}, "notes": ["The remaining notes are on the crystal's structure and ground state.", "r²SCAN puts the magnetic metals Cr, Fe and Co too low in energy beside many of their compounds, so one that has been made can seem unstable, most of all where that element is among its competing phases.", "r²SCAN can give a metal moments that are too large, or that the real one lacks, and can choose the wrong order."], "caution": "The crystal's structure or ground state is in some doubt; see the notes after the results.", "structure": {"cell": {"a": 9.159, "c": 3.004}, "sites": [["Mg", "4g", 0.1712, 0.6712, 0], ["Co", "2c", 0, 0.5, 0.5], ["Co", "8j", 0.0698, 0.2023, 0.5], ["Ga", "2a", 0, 0, 0], ["Si", "4g", 0.3722, 0.8722, 0]], "relaxed_in": "r²SCAN", "starting_structure": "a calculated one from the Alexandria database"}, "ground_state": {"method": "r²SCAN", "program": "dft", "energy_above_hull_meV_per_atom": 102, "magnetic_order": "antiferromagnetic", "kind_of_order_is_decided_in_this_method": false}, "notes_on_the_results": {"notes": ["The anisotropy is not settled, since the spins' response to spin–orbit coupling comes out unstable. An unstable response may be the method's fault, or the calculated collinear order may be no minimum.", "The remaining notes are on the crystal's structure and ground state.", "The magnetic order is undecided, since the lowest states are too close to rank with confidence."]}, "run_times": {"this_calculation": ["r²SCAN single point with force-theorem magnetic anisotropy, stopped by an error, 3 runs (20 atoms, 162 k-points, spin-polarised): 5.2 to 9.7 min each on 16 vCPUs (Intel Xeon), summing to 23 min."]}}